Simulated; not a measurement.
{"material": "amorphous Sb₅₀Ge₁₇Se₃₃", "nominal_atomic_percent": {"Ge": 17.0, "Sb": 50.0, "Se": 33.0}, "how_its_cells_were_made": "A learned potential (a NEP) cooled 6 melts of about 100 atoms (starting temperature 1200 K) at 0.7 K/ps, under 0.3 GPa, and another, PET-MAD, annealed them. VASP, in r²SCAN+rVV10 without spin, then relaxed each glass's atoms and volume at 0 K. The melts were cooled under a load, which was chosen to bring six trial glasses near their measured densities. So fast a quench leaves more disorder than a real glass has, and the composition may really crystallise or unmix.", "cell": "Number 2 of 6. One cell's values scatter about the glass's.", "atoms_in_the_cell": {"Ge": 17, "Sb": 50, "Se": 33}, "structure": {"method": "A learned potential's quench, last relaxed in r²SCAN+rVV10 by our DFT code.", "cubic_cell_side_angstrom": 14.44, "positions_angstrom": {"Ge": [[5.06, 3.24, 4.57], [1.29, 9.69, 3.39], [9.31, 4.16, 1.35], [6.11, 0.84, 9.38], [14.15, 8.46, 7.8], [9.99, 4.63, 10.07], [1.73, 8.88, 1.07], [9.48, 1.18, 13.98], [8.65, 1.06, 9.3], [7.11, 9.68, 4.72], [7.44, 4.13, 7.65], [9.01, 11.11, 5.45], [13.19, 14.31, 12.47], [8.64, 11.84, 8.53], [6.55, 11.89, 1.98], [3.69, 5.61, 1.65], [12.54, 2.81, 4.91]], "Sb": [[11.7, 6.09, 13.57], [3.5, 3.26, 6.96], [12.05, 2.05, 11.31], [0.82, 12.16, 6.37], [13.82, 13.45, 2.48], [9.09, 2.13, 6.87], [13.7, 2.15, 8.95], [6.96, 3.93, 14.36], [12.47, 12.45, 9.04], [2.33, 0.68, 7.24], [7.94, 8.24, 0.05], [11.61, 3.57, 7.4], [14.3, 6.42, 6.05], [11.48, 6.33, 6.78], [0.99, 10.81, 11.56], [1.47, 11.37, 14.35], [4.95, 9.93, 12.76], [3.17, 10.56, 6.85], [1.09, 3.11, 2.58], [1.1, 7.48, 12.37], [10.16, 11.9, 3.1], [10.43, 8.13, 3.33], [5.93, 8.01, 10.76], [13.06, 10.32, 6.16], [4.76, 6.89, 5.36], [2.51, 0.55, 13.0], [11.92, 13.51, 4.69], [10.75, 8.55, 0.43], [2.97, 5.54, 11.17], [13.29, 6.24, 11.05], [3.65, 6.63, 8.19], [10.3, 5.38, 4.14], [12.04, 8.29, 9.52], [4.32, 13.49, 8.51], [1.33, 4.9, 8.08], [11.51, 12.44, 13.41], [14.21, 3.46, 12.62], [7.37, 11.26, 11.98], [1.73, 12.29, 3.67], [2.09, 8.96, 8.99], [5.34, 3.42, 9.17], [8.7, 8.43, 11.66], [0.33, 13.48, 10.5], [0.07, 1.2, 14.39], [13.23, 11.11, 0.89], [7.0, 13.8, 13.37], [4.48, 13.93, 5.68], [9.97, 13.33, 10.34], [4.2, 1.95, 0.51], [2.05, 2.66, 11.03]], "Se": [[7.83, 7.9, 3.28], [5.0, 13.05, 0.57], [13.46, 9.11, 3.85], [2.35, 5.3, 3.58], [5.63, 0.88, 11.82], [6.01, 5.18, 2.0], [8.44, 6.02, 8.68], [3.57, 11.49, 11.24], [2.95, 1.3, 2.72], [0.32, 1.94, 4.85], [9.38, 5.84, 12.24], [7.99, 1.98, 1.49], [3.91, 7.86, 0.91], [12.29, 10.41, 11.06], [12.66, 4.65, 3.37], [9.67, 9.95, 7.49], [0.23, 7.12, 0.38], [8.18, 10.85, 0.53], [2.79, 4.11, 0.04], [5.29, 5.95, 12.28], [8.05, 13.01, 6.54], [10.87, 14.06, 0.91], [6.18, 8.65, 6.64], [10.98, 3.17, 14.32], [6.29, 1.37, 5.61], [8.42, 2.87, 10.88], [7.99, 13.35, 3.2], [12.67, 0.3, 7.46], [6.55, 11.2, 9.48], [5.25, 10.57, 3.44], [2.42, 8.61, 5.23], [6.78, 4.94, 5.48], [10.98, 1.34, 3.81]]}}, "density": {"method": "The volume that VASP's r²SCAN+rVV10 gave after the learned potential's quench.", "known_error": "It was about 4% under the measured density in 32 chalcogenide glasses and films.", "g_per_cm3": 5.48}, "thermal_conductivity": {"method": "Calculated by the harmonic theory of Allen and Feldman, in r²SCAN+rVV10 without spin, by our plane-wave PAW DFT code. That relaxed the cell's atoms again at its volume, to 0.003 eV/Å, and found its force constants by perturbation theory, at 300 eV and Γ. They were interpolated to 4×4×4 wavevectors, with the long-ranged forces of the Born charges. A mode's diffusivity sums its couplings to the others by the heat flux, and we gave that sum's delta function a Gaussian's standard deviation of 0.35 meV, which is four spacings of the lower half of the modes. The modes have Bose–Einstein statistics, and the structure is frozen at every temperature. Anharmonicity, the long free paths of sound waves, any electrons' heat and a film's interfaces are left out.", "known_error": "It usually reads low, and it failed its check on changes. For about 35 chalcogenide glasses and films at room temperature, it gave a median of about 0.75 of the measured value, and 0.6 to 1.15 for eight in ten. Most bulk selenides read about 0.7, as did Ge₂Sb₂Te₅, the best-measured film, while one laboratory's films and two Te-rich glasses mostly read high. It followed the changes among bulk Ge–Ga–Se glasses, but among like tellurides it did worse than assuming none. Other temperatures are unchecked, and many such glasses soften or crystallise below 600 K.", "at_300_k_w_per_m_k": 0.152, "along_x_y_and_z_at_300_k_w_per_m_k": [0.145, 0.16, 0.151], "by_temperature_w_per_m_k": {"100 K": 0.142, "150 K": 0.148, "200 K": 0.15, "250 K": 0.151, "300 K": 0.152, "400 K": 0.153, "500 K": 0.153, "600 K": 0.153}}, "dielectric_response": {"method": "Perturbation theory in r²SCAN+rVV10 by our DFT code, on one shifted k-point, with the ions' part from the harmonic modes at Γ. One soft mode can dominate that part in a cell.", "known_error": "These weren't checked against measurements, and defect levels in a quenched cell's gap can inflate them. In 99 chalcogenide cells the electronic constant was a median 6% above that of a method in VASP, and the static one 9%. In this cell, the program warned that the k-points may be too few for this response.", "electronic_dielectric_constant": 18.6, "static_dielectric_constant": 30.4, "mean_born_charges_e": {"Ge": 1.95, "Sb": 0.88, "Se": -2.34}}, "run_times": ["r²SCAN+rVV10 relaxation, perturbation theory with a field and Allen–Feldman sums in our DFT code (100 atoms): 1,051 s on 16 vCPUs (AMD EPYC)."]}